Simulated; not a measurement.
{"formula": "ZrNb5", "space_group": "Cmmm", "property": "plasma frequency and Fermi velocity", "method": {"name": "r²SCAN", "program": "The DFT code and BoltzTraP2 26.3.1", "known_error": "In our tests on 28 metals, its plasma frequencies missed the measured ones by 13% in the median and were mostly too high, most of all in the magnets Fe and FeSn, at 1.7 and 2.6 times the measured."}, "notes": ["BoltzTraP2 interpolated the bands from 5900 irreducible k-points. The sums over the Fermi surface are at 300 K, without spin–orbit coupling. The plasma frequency is Drude's, unscreened. All electrons are taken to have one mean free path λ, which isn't calculated. Correlations that make electrons heavier are left out."], "structure": {"cell": {"a": 4.725, "b": 10.081, "c": 4.722}, "sites": [["Zr", "2a", 0, 0, 0], ["Nb", "2c", 0.5, 0, 0.5], ["Nb", "4i", 0, 0.327, 0], ["Nb", "4j", 0, 0.1745, 0.5]], "relaxed_in": "r²SCAN", "starting_structure": "a calculated one from the Alexandria database"}, "values": {"plasma_frequency_eV": 6.3, "rms_fermi_velocity_1e5_m_per_s": 4.32, "resistivity_times_mean_free_path_1e-16_ohm_m2": 5.78, "lowest_plasma_frequency_eV": 5.21, "highest_plasma_frequency_eV": 6.84, "resistivity_times_mean_free_path_along_best_axis_1e-16_ohm_m2": 4.88, "resistivity_times_mean_free_path_along_worst_axis_1e-16_ohm_m2": 8.5}, "ground_state": {"method": "r²SCAN", "program": "dft", "energy_above_hull_meV_per_atom": 54, "magnetic_order": "none"}, "notes_on_the_results": {"notes": ["The plasma frequency is 6.84 eV along c, 6.71 along a and 5.21 along b, with a root mean square of 6.30. On their own k-mesh, these sums have 1.53 states per eV and atom at the Fermi level.", "The resistivity times λ is 4.88 × 10⁻¹⁶ Ω m² along c, 5.08 along a and 8.50 along b, with a harmonic mean of 5.78."]}, "run_times": {"this_property": ["r²SCAN single point with band energies (6 atoms, 420 k-points, bands at 117 k-points): 14 s on 4 vCPUs (AMD EPYC).", "r²SCAN single point with band energies, 11 runs (6 atoms, 420 k-points): from 8 s (bands at 308 k-points) to 30 s (bands at 1,966 k-points) on 16 vCPUs (AMD EPYC), summing to 2.9 min.", "BoltzTraP2, band interpolation and Boltzmann transport, 4 runs (6 atoms, 8 bands): from 6 s (117 irreducible k-points) to 24 s (2,100 irreducible k-points) on 4 vCPUs (Intel Xeon), summing to 46 s.", "BoltzTraP2, band interpolation and Boltzmann transport (6 atoms, 8 bands, 5,900 irreducible k-points): 1.8 min on 32 vCPUs (Intel Xeon).", "Together these used 1.8 vCPU-hours."]}}